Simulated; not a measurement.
{"formula": "V5Al2", "space_group": "C2/m", "property": "magnetic ground state among collinear orders", "method": {"name": "r²SCAN", "program": "dft", "known_error": "On metals of V to Ni other than oxides and halides in our tests, it told rightly whether a magnet has a net moment or is an antiferromagnet in 82 of 96, made strong magnets' net moments 14% too large on average, and gave moments to 13 of 22 that have no magnetic order. Its competing phases and elements may have used any of our builds. Put on one zero, their energies agreed within 0.13 meV per atom in nine of ten, but about one magnetic run in fifty ended in another state."}, "notes": ["The moments are spins alone, and a site's is that within a sphere whose radius is about 0.4 of its atom's shortest bond.", "A label such as V2 counts that element's sites, in the structure's order.", "Plain r²SCAN's moments in the antiferromagnetic metals that we tested were about right where the measured ones are large, but 1 to 2 μB too high where those are about 2 μB or less. Plain r²SCAN also gives moments, small or large, to many metals that have no magnetic order."], "caution": "Some of these results are doubtful; see the notes after them.", "structure": {"cell": {"a": 9.171, "b": 3.224, "c": 6.75, "beta": 97.73}, "sites": [["V", "2a", 0, 0, 0], ["V", "4i", 0.1469, 0, 0.4209], ["V", "4i", 0.3057, 0, 0.8679], ["Al", "4i", 0.4182, 0, 0.284]], "relaxed_in": "r²SCAN", "starting_structure": "a calculated one from the Alexandria database"}, "values": {"magnetic_order": "antiferromagnetic", "kind_of_order_is_decided_in_this_method": true, "net_moment_μB_per_formula_unit": 0.0, "site_moments_μB": {"V2": [1.27, -1.27], "V3": [0.95, -0.95]}, "list_of_orders": [{"order": "the ground state's order (spins opposed in all of the V2–V2 pairs at 2.60 Å and all at 3.03 Å)", "energy_meV_per_magnetic_atom": -37}, {"order": "spins opposed in all of the V1–V3 pairs at 2.48 Å, all of the V2–V2 pairs at 2.60 Å and all at 3.03 Å", "energy_meV_per_magnetic_atom": -18.7}, {"order": "spins opposed in all of the V2–V2 pairs at 2.60 Å and none at 3.03 Å (0.4 μB on only 4/5 of the V)", "energy_meV_per_magnetic_atom": -1.0}, {"order": "parallel spins (0.4 μB on only 3/5 of the V)", "energy_meV_per_magnetic_atom": 0}]}, "ground_state": {"method": "r²SCAN", "program": "dft", "energy_above_hull_meV_per_atom": 88}, "notes_on_the_results": {"notes": ["By their coarse meshes of k-points, the list's energies can be several meV off.", "Spins are opposed in all of the V2–V2 pairs at 2.60 Å and in all of the V2–V3 pairs at 2.61 Å. The spins form alternating (001) layers, 1.1 to 1.9 Å apart.", "This is the lowest state found from 38 collinear starts. The list's distances and energies, per magnetic atom, are from rougher runs with fewer k-points, on one structure close to the final one. With the two compared states relaxed and with the full k-points, this state lies 24 meV per magnetic atom below parallel spins. The atoms that count as magnetic here are 4/5 of the V."]}}